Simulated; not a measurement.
{"formula": "RbTlThBr6", "space_group": "P-31c", "property": "Bader charges", "method": {"name": "r²SCAN+rVV10, with Bader's analysis of the density", "program": "our DFT code", "known_error": "In our tests on over 100 crystals, our DFT code's and VASP's mean charges of an element differed by 0.01 e in the median, and by about 0.3 e at most, in perchlorates, where our DFT code's match a calculation with all the electrons."}, "notes": ["A Bader charge is not an oxidation state: in a salt it's usually smaller, and in an alloy it also counts how the atoms share the space.", "Our own script averages the atoms' charges, and gives any maximum of the density on a bond between two like atoms of a non-metal or metalloid to those atoms.", "The values leave out spin–orbit coupling.", "The remaining notes are on the crystal's structure and ground state.", "Without spin–orbit coupling, the gap in r²SCAN+rVV10 of a halide of Tl or Pb is typically about 10% too narrow.", "With spin–orbit coupling a gap in r²SCAN+rVV10 is usually too narrow, so it needn't be nearer the real one than the gap without."], "values": {"mean_charges_e": {"Rb": 0.86, "Tl": 0.74, "Th": 2.46, "Br": -0.68}, "mean_basin_volumes_Å3": {"Rb": 29.6, "Tl": 34.0, "Th": 21.3, "Br": 43.1}}, "structure": {"cell": {"a": 8.256, "c": 12.352}, "sites": [["Rb", "2c", "1/3", "2/3", 0.25], ["Tl", "2b", 0, 0, 0], ["Th", "2d", "2/3", "1/3", 0.25], ["Br", "12i", 0.0521, 0.3807, 0.6194]], "relaxed_in": "r²SCAN+rVV10", "starting_structure": "a calculated one from the Alexandria database"}, "ground_state": {"method": "r²SCAN+rVV10", "program": "our DFT code", "energy_above_hull_meV_per_atom": 67, "magnetic_order": "none"}, "notes_on_the_results": {"notes": ["The basins leave out 6% of the cell, where the density is under 0.001 electrons per bohr³."]}, "run_times": {"this_property": ["Our DFT code, r²SCAN+rVV10 single point with Bader charges (18 atoms, 75 k-points): 18 s on 16 vCPUs (Intel Xeon)."]}}